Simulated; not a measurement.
{"formula": "Co3CuAl4", "space_group": "P4/mmm", "property": "magnetocrystalline anisotropy and orbital moments", "method": {"name": "r²SCAN with spin–orbit coupling, in the projected form, by second variation, summed by tetrahedra", "program": "dft", "known_error": "On 20 ferromagnetic metals in our tests, given their measured structures and orders, it had the measured easy direction for 16 and the anisotropy constant within a factor of two for 10, but another order can reverse its sign. r²SCAN has no unique form for spins that can tilt. On 60 random magnets with small cells, in the DFT code but with smearing, older PAW data and coarser k-meshes, the spin–orbit part in its multicollinear form, which we trust less, differed from the projected form's by a median of 21%, and had the other sign for 6. In the projected form, second variation came within 10% of self-consistent runs for 56 of the 58 of those that had both."}, "notes": ["The anisotropy is for 0 K, and includes the dipolar energy. We haven't tested the orbital moments against measurements.", "The remaining notes are on the crystal's structure and ground state.", "r²SCAN puts the magnetic metals Cr, Fe and Co too low in energy beside many of their compounds, so one that has been made can seem unstable, most of all where that element is among its competing phases.", "r²SCAN can give a metal moments that are too large, or that the real one lacks, and can choose the wrong order."], "caution": "The crystal's structure or ground state is in some doubt; see the notes after the results.", "structure": {"cell": {"a": 2.841, "c": 11.66}, "sites": [["Co", "1a", 0, 0, 0], ["Co", "2g", 0, 0, 0.2448], ["Cu", "1b", 0, 0, 0.5], ["Al", "2h", 0.5, 0.5, 0.1215], ["Al", "2h", 0.5, 0.5, 0.3637]], "relaxed_in": "r²SCAN", "starting_structure": "a calculated one from the Alexandria database"}, "values": {"anisotropy_constant_MJ_per_m3": 0.036, "anisotropy_energy_meV_per_magnetic_atom": 0.007, "easy_axis": "a", "hard_axis": "b", "direction_is_clear_of_the_k_point_error": true, "orbital_moments_μB": {"spins along a": {"Co1": 0.021, "Co2": 0.025}, "spins along c": {"Co1": 0.021, "Co2": 0.026}}}, "ground_state": {"method": "r²SCAN", "program": "dft", "energy_above_hull_meV_per_atom": 5, "magnetic_order": "antiferromagnetic"}, "notes_on_the_results": {"notes": ["In the calculated order, spins are opposed in half of the Co1–Co1 pairs at 2.84 Å and in half of the Co2–Co2 pairs at 2.84 Å. An element's sites are numbered as they come in the structure. The real crystal's pattern can be another.", "Spin–orbit coupling is added to the collinear state by second variation. In r²SCAN the spin moments within atomic spheres are Co1 ±0.62, Co2 ±0.71 μB.", "The easiest direction is a. Spins along c cost 0.0070 meV per magnetic atom more, and along b, the hardest, 0.0224. The barrier between the first two is K = 0.0357 MJ/m³, to within about 0.0004 from the k-points and how they are summed. The order has less symmetry than the crystal, and this is for the domain whose spins are reversed by the shortest step along b and kept by that along a.", "In meV per magnetic atom, the energy along c less that along a is made of +0.0065 from spin–orbit coupling in second variation with smearing, −0.0001 from removing the smearing and +0.0006 from the dipolar fields between the atoms (without a sample's shape). Half the change in each element's spin–orbit energy is Co +0.0062, Cu +0.0003, Al +0.0001. That splits what two elements cause together equally between them, and would add up to the first part if second order were exact.", "Orbital moments are means over a site's atoms, projected on orthogonalised (Löwdin) atomic orbitals, in second variation, and positive where parallel to the atom's spin.", "The dipolar part is summed over the spin density of the run without spin–orbit coupling. It leaves out each atom's field on itself, taking an atom to be all the points that lie nearest to it. With touching spheres as the atoms, it would be +0.0005 meV per magnetic atom, in place of +0.0006.", "In its projected form, r²SCAN sees the spin density only along the direction that is being tested, so a tilt of the spins away from that direction has no exchange field.", "The finest k-mesh has 1,760 points. The directions' energies are summed on it by tetrahedra, which have no smearing but converge more slowly with the k-mesh. The density, the spin and orbital moments and the elements' shares have a Gaussian smearing of 0.1 eV. The PAW data and the cutoff, of 561 eV, are the defaults of the DFT code.", "The remaining notes are on the crystal's structure and ground state.", "In its magnetic order, a distortion strains the crystal by up to 1.0%, which is averaged out in the structure that is given."]}, "run_times": {"this_property": ["r²SCAN single point (16 atoms, 220 k-points, spin-polarised): 23 s on 8 vCPUs (Intel Xeon).", "NumPy and SciPy, dipolar sum over the spin density: 6 s on 8 vCPUs (Intel Xeon).", "r²SCAN single point with force-theorem magnetic anisotropy, continued from the converged state, 2 runs (16 atoms, 220 k-points, spin-polarised): 58 s and 3.2 min (1,760-point k-mesh for the non-self-consistent bands) on 8 vCPUs (Intel Xeon).", "Together these used 37 vCPU-minutes."]}}